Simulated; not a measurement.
{"formula": "K4Pd(PO4)2", "space_group": "C2/m", "property": "electric field gradients and quadrupole couplings", "method": {"name": "r²SCAN", "program": "dft", "known_error": "In our tests on 74 crystals, 83 quadrupole couplings of various elements lay typically 10% from the measured ones, and within 25% four times in five, though small ones can be far off."}, "notes": ["The gradients are for atoms at rest. Vzz is the tensor's principal value of largest size. A coupling is the size of eQVzz/h, for the isotope's tabulated quadrupole moment Q (Stone, IAEA, INDC(NDS)-0833, 2021). A site's number counts its element's sites in the structure's order.", "The remaining notes are on the crystal's structure and ground state.", "In our tests on compounds of Rh, Ir, Pd, Pt or Au with oxygen or a halogen, the gap in r²SCAN was typically 30 to 50% narrower than HSE06's, which may itself be too wide."], "structure": {"cell": {"a": 9.103, "b": 7.795, "c": 7.144, "beta": 97.87}, "sites": [["K", "4g", 0, 0.2511, 0], ["K", "4i", 0.3342, 0, 0.355], ["Pd", "2c", 0, 0, 0.5], ["P", "4i", 0.2273, 0, 0.7815], ["O", "4i", 0.2156, 0, 0.9917], ["O", "4i", 0.3873, 0, 0.7432], ["O", "8j", 0.1367, 0.1544, 0.6781]], "relaxed_in": "r²SCAN", "starting_structure": "a calculated one from the Open Quantum Materials Database"}, "values": {"sites": {"K1": {"Vzz_1e21_V_per_m2": 0.91, "asymmetry": 0.38, "Vzz_axis": "at 53° to its shortest bond (to O)", "isotope": "39K", "quadrupole_coupling_size_MHz": 1.33, "highest_NQR_line_MHz": 0.681}, "K2": {"Vzz_1e21_V_per_m2": 2.28, "asymmetry": 0.1, "Vzz_axis": "along a", "isotope": "39K", "quadrupole_coupling_size_MHz": 3.33, "highest_NQR_line_MHz": 1.67}, "Pd": {"Vzz_1e21_V_per_m2": null}, "P": {"Vzz_1e21_V_per_m2": 3.58, "asymmetry": 0.6}, "O1": {"Vzz_1e21_V_per_m2": 7.3, "asymmetry": 0.36, "isotope": "17O", "quadrupole_coupling_size_MHz": 4.52, "highest_NQR_line_MHz": 1.32}, "O2": {"Vzz_1e21_V_per_m2": 7.72, "asymmetry": 0.3, "isotope": "17O", "quadrupole_coupling_size_MHz": 4.78, "highest_NQR_line_MHz": 1.41}, "O3": {"Vzz_1e21_V_per_m2": -9.59, "asymmetry": 0.65, "isotope": "17O", "quadrupole_coupling_size_MHz": 5.94, "highest_NQR_line_MHz": 1.67}}}, "ground_state": {"method": "r²SCAN", "program": "dft", "energy_above_hull_meV_per_atom": 6, "magnetic_order": "none"}, "notes_on_the_results": {"notes": ["In 10²¹ V/m², Vzz comes out as −16.0 (asymmetry 0.50) at Pd. That isn't given as a value, since it's what is left of large parts that cancel, on which our codes have disagreed.", "The remaining notes are on the crystal's structure and ground state.", "The crystal's relaxation began in space group P-1 with 15 atoms in the primitive cell, and ended within 0.03 Å of the higher symmetry of space group C2/m."]}, "run_times": {"this_property": ["r²SCAN single point with electric field gradients (15 atoms, 168 k-points): 6 s on 16 vCPUs (AMD EPYC)."]}}